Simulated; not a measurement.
{"formula": "AuOF", "space_group": "R-3", "property": "Mössbauer parameters", "of": {"nucleus": "197Au"}, "method": {"name": "r²SCAN", "program": "dft", "known_error": "Those of linear gold(I) were 11 to 38% too small, and those of square-planar gold(III) up to 1.9 mm/s off, most of all where the measured one is near zero."}, "notes": ["Spin–orbit coupling is left out, which can move the gradients at and beside Au. In our tests it moved some heavy elements' by next to nothing, and Bi's in Bi₂Se₃ by over half.", "The remaining notes are on the crystal's structure and ground state.", "In our tests on compounds of Rh, Ir, Pd, Pt or Au with oxygen or a halogen, the gap in r²SCAN was typically 30 to 50% narrower than HSE06's, which may itself be too wide."], "values": {"sites": {"Au": {"isomer_shift_mm_per_s": null, "quadrupole_splitting_mm_per_s": 0.59, "Vzz_1e21_V_per_m2": 5.35, "asymmetry": 0.46, "Vzz_axis": "at 63° to its shortest bond (to F)"}}}, "structure": {"cell": {"a": 13.35, "c": 6.239}, "sites": [["Au", "18f", 0.0537, 0.4658, 0.1795], ["O", "18f", 0.0054, 0.5837, 0.1201], ["F", "18f", 0.0725, 0.2136, 0.7899]], "relaxed_in": "r²SCAN", "starting_structure": "a guess, made by putting other elements into another crystal's structure, and relaxing or resizing it with learned potentials"}, "ground_state": {"method": "r²SCAN", "program": "dft", "energy_above_hull_meV_per_atom": 0, "magnetic_order": "none"}, "notes_on_the_results": {"notes": ["The parameters are for atoms at rest. Velocities are for the γ ray of 77.3 keV. The splitting has the sign of eQVzz, for the ground level's tabulated quadrupole moment Q of +547 mb (Stone, IAEA, INDC(NDS)-0833, 2021).", "At Au the isomer shift comes out as +0.75 mm/s.", "By Löwdin's projections in the DFT code, Au's d orbitals hold 8.93 electrons, and dxy + dx²−y² − (dxz + dyz)/2 − dz² is +0.25, with z along the axis of Vzz. These counts move charge from anions to cations, so they compare only between sites with like neighbours, and to about 0.03 electron. A positive imbalance makes Vzz more positive, but uneven p orbitals, which aren't counted, often outweigh it.", "The isomer shift is against a source in Pt, from the density at the nucleus by a straight line that is fitted to the measured shifts of 12 sites. It misses those by nearly a fifth of their range, so the shift isn't given as a value."]}, "run_times": {"this_property": ["r²SCAN single point with electric field gradients (18 atoms, 135 k-points): 48 s on 4 vCPUs (Intel Xeon).", "r²SCAN single point (18 atoms, 135 k-points): 23 s on 4 vCPUs (AMD EPYC).", "Together these used 4.7 vCPU-minutes."]}}